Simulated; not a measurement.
{"formula": "Hf2Mo4Ga3C3", "space_group": "C2/c", "property": "relaxed structure and formation energy", "method": {"name": "r²SCAN", "program": "dft", "known_error": "On alloys and other crystals with few anions or none in our tests, it missed measured formation enthalpies by 0.05 eV per atom and volumes by 1.5% on average. Its competing phases and elements may have used any of our builds. Put on one zero, their energies agreed within 0.13 meV per atom in nine of ten, but about one magnetic run in fifty ended in another state."}, "notes": ["A learned potential took the relaxation's first steps, and DFT finished it. No distortion of lower symmetry was looked for, except any that an order of spins or orbitals brings, so the crystal may be unstable against one.", "The values with spin–orbit coupling rest on a further run, with no atom moved. All the others leave it out.", "The hull is built from a list of measured and predicted phases of these elements, in the same method. Most of those were relaxed by a learned potential and then loosely by DFT, which in a few left the potential's cell as it was.", "In our tests the cohesive energies of 22 transition metals missed by 0.4 eV per atom on average, and a compound carries its elements' errors in proportion.", "The states at the Fermi level are averaged over about 0.1 eV.", "A label such as Mo1 counts that element's sites, in the structure's order.", "Our list of phases has no other structure of this formula, so none was compared."], "structure": {"cell": {"a": 9.368, "b": 5.433, "c": 13.578, "beta": 103.63}, "sites": [["Hf", "8f", 0.0473, 0.0828, 0.8944], ["Mo", "8f", 0.1108, 0.4162, 0.081], ["Mo", "8f", 0.2226, 0.4183, 0.4189], ["Ga", "4e", 0, 0.4996, 0.25], ["Ga", "8f", 0.2056, 0.1195, 0.2498], ["C", "4c", 0.25, 0.25, 0], ["C", "8f", 0.0818, 0.244, 0.5001]], "relaxed_in": "r²SCAN", "before_relaxation": {"source": "a calculated one from the Open Quantum Materials Database", "space_group": "C2/c", "cell": {"a": 9.411, "b": 5.453, "c": 13.672, "beta": 103.63}, "sites": [["Hf", "8f", 0.048, 0.0831, 0.8961], ["Mo", "8f", 0.1112, 0.4166, 0.0813], ["Mo", "8f", 0.2222, 0.4179, 0.4186], ["Ga", "4e", 0, 0.5054, 0.25], ["Ga", "8f", 0.2035, 0.1179, 0.2498], ["C", "4c", 0.25, 0.25, 0], ["C", "8f", 0.0818, 0.2446, 0.5]]}}, "values": {"formation_energy_eV_per_atom": -0.433, "energy_above_hull_meV_per_atom": 54, "cohesive_energy_eV_per_atom": 5.98, "band_gap_eV": 0.0, "states_at_fermi_level_per_eV_per_atom": 0.46, "unenhanced_sommerfeld_coefficient_mJ_per_K2_per_mol_of_atoms": 1.09, "density_g_per_cm3": 9.75, "volume_Å3_per_atom": 13.99, "magnetic_order": "none", "formation_energy_with_spin_orbit_eV_per_atom": -0.432, "band_gap_with_spin_orbit_eV": 0.0, "states_at_fermi_level_with_spin_orbit_per_eV_per_atom": 0.47, "dimensions_of_bonding": 3, "is_polar": false, "nearest_neighbours_Å": {"Mo–C": 2.1, "Hf–C": 2.26, "Mo–Ga": 2.75}, "neighbours": {"Hf": "3 C (2 at 2.26 and 1 at 2.28 Å), 3 Ga (1 at 2.91, 1 at 2.94 and 1 at 2.96 Å), 8 Mo at 3.05 to 3.16 Å and 1 Hf at 3.32 Å", "Mo1 and Mo2": "3 C at 2.10 to 2.13 Å, 3 Ga at 2.75 to 2.79 Å, 5 Mo at 2.80 to 3.14 Å and 4 Hf at 3.05 to 3.16 Å", "Ga1 and Ga2": "4 Mo at 2.75 to 2.79 Å, 4 Ga at 2.82 to 2.84 Å and 2 Hf at 2.91 to 2.96 Å", "C1 and C2": "4 Mo at 2.10 to 2.13 Å and 2 Hf at 2.26 to 2.28 Å [CMo₄Hf₂ octahedron, angles 82 to 96°]"}, "lowest_mixture_of_other_formulas": [{"formula": "Hf2MoC3", "space_group": "P6_3/mmc", "share_of_atoms": 0.5, "formation_energy_eV_per_atom": -0.788, "structure_is_from": "our own calculations"}, {"formula": "MoGa2", "space_group": "Cmcm", "share_of_atoms": 0.3, "formation_energy_eV_per_atom": -0.184, "structure_is_from": "Alexandria"}, {"formula": "Mo3Ga", "space_group": "Pm-3n", "share_of_atoms": 0.2, "formation_energy_eV_per_atom": -0.187, "structure_is_from": "the Materials Project"}], "energy_above_that_mixture_meV_per_atom": 54}, "notes_on_the_results": {"notes": ["Through its 3 C, Hf shares edges with 1 Hf and 2 Mo, and corners with 1 Hf (Hf–C–Hf 180°) and 8 Mo. Through its 3 C, each Mo shares edges with 1 Hf and 2 Mo, and corners with 4 Hf and 5 Mo (Mo–C–Mo 95 to 180°). That count leaves out Ga.", "The formation energy is relative to hcp Hf, bcc Mo, α-Ga and graphite.", "No lower state came from starting with parallel or opposed spins."]}, "run_times": {"relaxation_and_ground_state": ["The learned potential PET-MAD, first guess at the structure, which DFT may not use (24 atoms): 13 s on 4 vCPUs (Intel Xeon).", "r²SCAN single point, 13 runs: from 10 s (24 atoms, 96 k-points, light settings) to 76 s (48 atoms, 48 k-points, spin-polarised, light settings) on 16 vCPUs, summing to 7.9 min.", "r²SCAN relaxation (24 atoms, 120 k-points, 6 steps): 24 s on 16 vCPUs (Intel Xeon).", "r²SCAN single point with band energies (24 atoms, 144 k-points, bands at 215 k-points): 25 s on 16 vCPUs (AMD EPYC).", "r²SCAN single point with density of states (24 atoms, 54 k-points, 432-point k-mesh for the density of states): 36 s on 16 vCPUs (Intel Xeon).", "r²SCAN+SOC single point with density of states (24 atoms, 54 k-points, 432-point k-mesh for the density of states): 2.9 min on 16 vCPUs (Intel Xeon).", "Together these used 3.3 vCPU-hours."]}}